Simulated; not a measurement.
{"material": "amorphous As₁₄Se₅₉Te₂₇", "family": "infrared chalcogenide glasses", "design": {"base": "Se", "second": "As", "second_percent": 14, "third": "Te", "third_percent": 27, "fourth": null, "fourth_percent": 0}, "nominal_atomic_percent": {"As": 14.0, "Se": 59.0, "Te": 27.0}, "method": "One cell of this glass. A learned potential (a NEP) made a melt of about 100 atoms at 1400 K. The DFT code then cooled it on r²SCAN+rVV10's own forces, from 1200 to 300 K at 14 K/ps under 0.3 GPa, at Γ, with large-core PAW datasets, a cutoff of 300 eV, a smearing of 0.15 eV, steps of 10 fs and a loose convergence of the electrons. It then relaxed the atoms and the volume at 0 K, with its usual datasets. One cell's values scatter about the glass's. The load was chosen to bring six trial glasses near their measured densities when a learned potential cooled them. So fast a quench leaves more disorder than a real glass has, and the composition may really crystallise or unmix. The DFT code calculated the cells in r²SCAN+rVV10 at Γ, without spin. A cell counts as relaxed if no force is over 0.15 eV/Å. A learned potential proposes how the ions follow a strain or a field, and directions in which it slides are pinned. That can leave one cell's modulus a fifth too high. The moduli are Voigt's averages, an upper bound. Neighbours are counted within 0.4 Å of the sum of their covalent radii but not across four-membered rings, and their means are over the atoms. The mean bond length averages each kind of bond's median. The formation energy is from the elements' crystals, in the same build and at the same cutoff but on their own k-meshes, with no correction. The electrons' responses are plain r²SCAN's. ε∞ and the Born charges are by perturbation theory, on a shifted 2×2×2 mesh. The spectrum is the DFT code's, of independent electrons on a 2×2×2 mesh, with the empty bands raised by HSE06's shift. Tauc's line is fitted where α is 100,000 to 400,000 per cm. The index is at 1550 nm, from that spectrum alone. The index leaves out the defects' absorption, below the Tauc gap or under 0.25 eV in r²SCAN. From that cut up to the foot of the range of Tauc's fit, or to 0.2 eV above the cut if that is higher, ε₂ is capped by a curve of Tauc's form, (1 − cut/E)², which is scaled to meet the spectrum there, so that ε₂ falls to zero with no step. That shape is a choice. The cut, and the share of ε₂ that the cap keeps, are the whole glass's. A nearly gapless cell's index can be a fifth from the others'. In plain r²SCAN this cell's gap is 0.99 eV at Γ, but 0.74 eV on the spectrum's mesh, so a gap at Γ overstates its band gap.", "check_against_measurements": "None of these values has been checked against measurements.", "atoms_in_the_cell": {"As": 14, "Se": 59, "Te": 27}, "density_g_per_cm3": 4.841, "youngs_modulus_gpa": null, "mean_coordination": 2.26, "mean_bond_length_angstrom": 2.518, "formation_energy_ev_per_atom": 0.048, "static_dielectric_constant": 17.393, "refractive_index": 3.31, "tauc_gap_ev": null, "bulk_modulus_gpa": null, "shear_modulus_gpa": null, "electronic_dielectric_constant": 11.201, "hse06_gap_between_levels_at_gamma_ev": 1.404, "failures": [], "structure_relaxed_by_dft": {"cubic_cell_side_angstrom": 14.643, "positions_angstrom": {"As": [[10.247, 10.32, 6.019], [6.049, 10.762, 0.699], [0.402, 3.151, 6.831], [6.749, 12.435, 12.433], [4.451, 0.016, 8.599], [9.858, 2.934, 1.577], [1.831, 11.247, 14.463], [8.301, 0.692, 13.143], [1.228, 1.106, 1.593], [0.479, 4.377, 2.73], [2.96, 2.797, 10.465], [13.027, 13.56, 9.26], [4.786, 8.784, 10.284], [9.779, 7.105, 2.105]], "Se": [[1.928, 10.311, 12.17], [3.39, 3.307, 5.006], [6.046, 0.728, 1.104], [13.423, 12.634, 3.36], [3.662, 10.029, 0.779], [13.896, 5.22, 6.282], [12.997, 9.272, 13.037], [0.039, 1.771, 4.921], [14.386, 2.944, 0.961], [8.51, 9.685, 7.574], [7.862, 6.628, 13.177], [11.66, 10.074, 1.428], [1.923, 8.019, 12.624], [7.7, 3.489, 0.618], [11.87, 8.267, 2.865], [6.905, 5.648, 4.242], [11.933, 2.548, 4.322], [13.403, 1.987, 8.219], [6.002, 1.42, 9.909], [3.342, 2.31, 1.861], [5.109, 13.626, 2.279], [3.021, 11.938, 6.818], [6.613, 8.9, 1.928], [13.126, 12.619, 12.858], [7.068, 10.166, 13.155], [8.89, 9.903, 4.066], [10.72, 14.28, 6.788], [11.01, 5.103, 1.328], [9.165, 6.402, 4.358], [0.439, 12.17, 8.902], [9.033, 13.208, 12.242], [7.017, 7.955, 10.058], [3.673, 3.816, 0.072], [5.858, 7.44, 5.511], [13.624, 14.444, 11.438], [1.331, 0.373, 13.912], [4.521, 3.637, 6.996], [13.964, 10.172, 5.941], [6.299, 11.877, 10.145], [10.32, 1.89, 12.674], [2.589, 1.084, 4.954], [2.271, 0.785, 9.245], [7.334, 13.163, 7.425], [12.883, 14.479, 1.989], [6.556, 2.427, 6.455], [10.035, 10.34, 10.539], [9.417, 2.651, 3.961], [8.486, 5.508, 7.6], [2.942, 13.317, 13.855], [2.056, 7.238, 5.222], [1.066, 3.045, 11.892], [4.145, 12.834, 10.153], [4.942, 5.323, 12.086], [0.255, 4.719, 10.413], [6.766, 11.025, 6.67], [8.397, 0.148, 0.874], [10.111, 7.273, 13.141], [8.554, 14.251, 5.718], [4.121, 11.959, 4.777]], "Te": [[9.643, 2.747, 8.73], [1.421, 12.493, 3.337], [12.726, 4.925, 3.971], [3.413, 6.038, 1.344], [12.467, 3.82, 9.693], [13.908, 7.744, 9.224], [5.326, 14.584, 4.715], [10.24, 7.079, 8.621], [0.317, 8.715, 4.122], [10.463, 9.877, 13.048], [10.026, 14.6, 9.2], [6.476, 2.461, 3.858], [3.557, 7.159, 8.718], [6.656, 5.44, 9.66], [4.54, 7.697, 12.796], [7.152, 6.0, 0.953], [11.524, 7.978, 6.383], [8.891, 3.62, 11.307], [9.874, 11.651, 2.6], [11.551, 13.509, 0.02], [4.7, 1.701, 12.069], [13.545, 7.016, 11.89], [12.475, 11.011, 9.63], [1.601, 9.128, 8.791], [0.701, 6.523, 1.202], [4.086, 8.493, 4.124], [0.577, 12.546, 6.084]]}}, "notes_on_the_results": {"why_null": "Values of tauc_gap_ev that aren't known to be sound are left out. Values of youngs_modulus_gpa, bulk_modulus_gpa and shear_modulus_gpa that aren't known to be sound are left out."}, "run_times": ["melt and quench on a learned NEP in LAMMPS, and an anneal on PET-MAD-S 1.6, of which only 4 hot melts are used here, 6 runs (100 atoms): 1,112 to 1,194 s each on 4 vCPUs (AMD EPYC).", "r²SCAN+rVV10 dynamics in the DFT code, for one of a quench's four stages, 16 runs (100 atoms): 191 to 262 s each on one H100.", "r²SCAN+rVV10 relaxation, 4 runs (100 atoms): 263 to 626 s each on 8 vCPUs (Intel Xeon).", "r²SCAN optical spectrum and HSE06 levels in the DFT code, 4 runs (100 atoms): 149 to 152 s each on 16 vCPUs (AMD EPYC).", "r²SCAN+rVV10 elastic constants in the DFT code, with the ions' moves proposed by the learned potential PET-MAD-S 1.6, 4 runs (100 atoms): 198 to 487 s each on 16 vCPUs (AMD EPYC, Intel Xeon).", "r²SCAN response to a field in the DFT code, 4 runs (100 atoms): 21 to 40 s each on one H100.", "r²SCAN+rVV10 force constants in the DFT code, along moves proposed by the learned potential PET-MAD-S 1.6, 4 runs (100 atoms): 133 to 285 s each on 16 vCPUs (AMD EPYC)."]}